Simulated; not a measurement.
{"formula": "BaAlCr2O8", "space_group": "P1", "property": "orbital make-up of the electronic states", "method": {"name": "r²SCAN+U (U = 1 eV on Cr), with Löwdin's projections of the states", "program": "our DFT code", "known_error": "In our tests on eleven compounds of Cr to Ni, VASP's U, which acts on other orbitals than our DFT code's, gave the d states 1 to 9 points more of the valence edge, in one made the lowest empty state another band's, and moved the d states' centre up by up to 0.4 eV and the anion's p down by up to 0.6 in the five where those were compared, while another choice of orbitals often changes a share by 10 to 60% of itself."}, "notes": ["Our DFT code projects the states on free atoms' orbitals, made orthogonal by Löwdin's method, and our own script averages over energy, so counts and shares are approximate.", "A shell's centre is the mean energy of the middle 80% of its filled states, over all its element's atoms, and its marks are the means around their 10% and 90% points. Its count includes its share of the bonds, so a formally empty shell has one too.", "What a shell has below the lowest energy that is counted, as in the 2s bands of N, O and F, is left out, so its count can be short.", "Energies are from the valence-band top, and states are counted down to −12 eV, or −17 for Ba 5p. A shell may have gaps between its marks, so its centre is a mean and needn't be a level. Weight in a distant band can pull a mark far out, and the centre too.", "The U lowers the filled states of the shell that it acts on and raises the empty ones, so these figures depend on its size.", "The shares of the highest filled and the lowest empty state are means over any states that are degenerate with them. Those within 0.3 eV can differ, since a flatter band nearby can outweigh that state.", "The rest of the states lies in shells that aren't named, such as most elements' outer s, or in no orbital, as between the atoms. Most metals' empty p shells aren't projected on, so their neighbours' counts and shares take in part of that weight.", "The empty d shell of Ba is projected on for the shares, and not for the counts.", "The d shell of Ba is wide enough to take in part of the neighbours' states, so its weight in the filled states can be too high.", "These states are calculated without spin–orbit coupling, which would split Ba 5p.", "The remaining notes are on the crystal's structure and ground state.", "r²SCAN+U can choose the wrong magnetic order, or give one to a crystal that really has none.", "With a U, an order of the d orbitals can distort a crystal far more than it really does."], "caution": "The crystal's structure or ground state is in some doubt; see the notes after the results.", "structure": {"cell": {"a": 5.177, "b": 5.182, "c": 7.228, "alpha": 90.24, "beta": 90.13, "gamma": 119.89}, "sites": [["Ba", "1a", 0, 0, 0], ["Al", "1a", 0.9991, 0.0029, 0.4806], ["Cr", "1a", 0.3327, 0.6722, 0.7155], ["Cr", "1a", 0.6694, 0.3367, 0.2637], ["O", "1a", 0.0913, 0.3316, 0.6455], ["O", "1a", 0.231, 0.9149, 0.6522], ["O", "1a", 0.3198, 0.2373, 0.3323], ["O", "1a", 0.3363, 0.6712, 0.9398], ["O", "1a", 0.6742, 0.7745, 0.6462], ["O", "1a", 0.6761, 0.3528, 0.0341], ["O", "1a", 0.756, 0.0744, 0.3266], ["O", "1a", 0.9305, 0.6801, 0.3366]], "relaxed_in": "r²SCAN+U (U = 1 eV on Cr)", "starting_structure": "a calculated one from the Alexandria database"}, "values": {"filled_shells": {"Ba 5p": {"electrons_per_atom": 5.9, "centre_eV": -12.5, "lower_mark_eV": -12.6, "upper_mark_eV": -11.8}, "Al 3p": {"electrons_per_atom": 0.6, "centre_eV": -6.54, "lower_mark_eV": -7.2, "upper_mark_eV": -4.4}, "Cr 3d": {"electrons_per_atom": 3.9, "centre_eV": -5.75, "lower_mark_eV": -7.2, "upper_mark_eV": -3.0}, "O 2p": {"electrons_per_atom": 4.8, "centre_eV": -4.54, "lower_mark_eV": -6.9, "upper_mark_eV": -2.6}}, "shares_within_0.3_eV_of_the_valence_band_top_percent": {"Cr 3d": 49, "O 2p": 44, "Ba 5d": 1, "Al 3p": 1, "the rest": 5}, "shares_within_0.3_eV_of_the_conduction_band_bottom_percent": {"Cr 3d": 55, "O 2p": 39, "Ba 5d": 1, "Al 3p": 1, "the rest": 5}, "shares_of_the_highest_filled_state_percent": {"Cr 3d": 47, "O 2p": 46, "Al 3p": 1, "Ba 5d": 1, "the rest": 5}, "shares_of_the_lowest_empty_state_percent": {"Cr 3d": 54, "O 2p": 39, "Ba 5d": 1, "Al 3p": 1, "the rest": 5}}, "ground_state": {"method": "r²SCAN+U", "program": "our DFT code", "energy_above_hull_meV_per_atom": 81, "magnetic_order": "antiferromagnetic", "kind_of_order_is_decided_in_this_method": false}, "notes_on_the_results": {"notes": ["The highest energy at which Ba 5p holds most of the states is −12.37 eV, and the next band begins 4.05 eV above that.", "The remaining notes are on the crystal's structure and ground state.", "The crystal's relaxation began in space group P-3m1 with 12 atoms in the primitive cell, and didn't keep that symmetry.", "Against the structure on which the magnetic orders were first compared, the lowest one's relaxation strains the crystal by up to 2.9% and shifts atoms by up to 0.49 Å.", "The electrons with a U may settle in several states, and this is the lowest that a search found in this cell.", "In our tests on oxides of tetravalent or pentavalent Cr, so narrow a gap in r²SCAN with a U was typically a quarter of HSE06's. So it may be several times too narrow, though the only one that we could set against measurement was too wide."]}, "run_times": {"this_property": ["Our DFT code, r²SCAN+U single point with density of states, 2 runs (24 atoms, 96 k-points, 616-point k-mesh for the density of states, spin-polarised): 9.7 to 11 min each on 16 vCPUs (AMD EPYC).", "Of these, the runs added for the analysis of the shells (methods run: r²SCAN+U) used 2.6 vCPU-hours.", "Of these, the runs added for the analysis of the band edges (methods run: r²SCAN+U) used 3.0 vCPU-hours.", "A calculation may also rest on runs that weren't added for it."]}}